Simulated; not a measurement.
{"formula": "Ca4LaIn5", "space_group": "P4/mmm", "property": "optical response and colour of a metal", "method": {"name": "r²SCAN", "program": "dft", "known_error": "In our tests on 21 metals, its reflectance near 633 nm missed the measured one by 4 percentage points in the median, but by 19 to 28 in copper, TiN and AuAl₂, and in an earlier test by 38 in VN."}, "notes": ["The spectrum is that of independent particles, without local fields or spin–orbit coupling. The free electrons' damping isn't calculated, but taken as 0.1 eV. The transitions between bands are smeared by 0.1 eV, and their lifetimes, which would smooth peaks and dips, are left out.", "A reflectance is a flat surface's at normal incidence, and the colour is that of its mirror reflection in daylight. They and ε are means over polarisations. The film is free-standing and has that mean ε, and the sunlight is AM1.5G. The sphere is far smaller than the wavelength, and a value for a range is a mean over photon energy. The dip is the lowest clear local minimum from 390 to 750 nm, and its place is only rough.", "r²SCAN misplaces the f levels of La, so the transitions from or to them are unreliable.", "The lowest plasmon is taken as the first energy at which ε₁ rises through zero with an ε₂ under 2, or under 5 if that zero is sharp. The strongest peak of energy loss can lie far higher. Over 8 eV ε₁ often grazes zero, so the plasmon can be many eV wide, and another zero could have counted. Its energy hasn't been tested against measurement."], "values": {"unscreened_plasma_energy_of_free_electrons_eV": 4.84, "least_unscreened_plasma_energy_over_polarisations_eV": 4.23, "polarisation_of_plasmon_and_onset": "across c", "lowest_plasmon_eV": 11.42, "interband_onset_eV": null, "reflectance_percent": {"450 nm": 59, "550 nm": 61, "633 nm": 64, "650 nm": 64}, "permittivity_at_633_nm": {"ε1": -9.0, "ε2": 16}, "dip_in_reflectance": {"wavelength_nm": 480, "reflectance_percent": 56}, "interband_ε2": {"0.5 eV": 44, "0.75 eV": 21, "1 eV": 22, "1.25 eV": 22, "1.5 eV": 25, "2 eV": 16, "3 eV": 8.1, "5 eV": 4.7}, "plasmonic_quality_−ε1/ε2_at_633_nm": 0.55, "colour_CIELAB": {"L*": 82, "a*": 2, "b*": 2, "C*": 3}, "sunlight_absorbed_by_an_opaque_piece_percent": 36, "daylight_through_a_10_nm_film_percent": 30, "width_of_hyperbolic_range_eV": 0.0, "absorption_of_a_small_sphere_in_water_um2_per_um3": {"400 to 700 nm": 21, "700 to 1350 nm": 5.8}, "mean_interband_ε2_from_800_to_2500_nm": 24}, "structure": {"cell": {"a": 3.852, "c": 19.42}, "sites": [["Ca", "2g", 0, 0, 0.2055], ["Ca", "2g", 0, 0, 0.4014], ["La", "1a", 0, 0, 0], ["In", "1d", 0.5, 0.5, 0.5], ["In", "2h", 0.5, 0.5, 0.1074], ["In", "2h", 0.5, 0.5, 0.3027]], "relaxed_in": "r²SCAN", "starting_structure": "a calculated one from the Alexandria database"}, "ground_state": {"method": "r²SCAN", "program": "dft", "energy_above_hull_meV_per_atom": 10, "magnetic_order": "none"}, "notes_on_the_results": {"notes": ["The free electrons' plasma energy is 4.84 eV (5.1 across c and 4.2 along c). The plasmon is given for light polarised across c, where the crystal conducts best. With the transitions between bands, the lowest plasmon lies at 11.42 eV, where that polarisation's ε₁ rises through zero and ε₂, with the free electrons' part, is 0.21.", "Up to 8 eV, the mean ε₂ of the transitions between bands has a local peak of 2.5 at 7.3 eV. For light polarised across c, the ε₂ of the transitions between bands is already over 1 at 0.3 eV, the lowest energy that is looked at, so no onset is given. A clear window, in which it stays under 1 just above the plasmon, is looked for only where the plasmon lies under 5 eV.", "The absorption of a small sphere of it in water has no strong, clear peak between 0.5 and 5 eV, but rises to 96 μm² per μm³ by 5 eV. The sphere's plasmon needs ε₁ near −3.5 and a small ε₂."]}, "run_times": {"this_property": ["r²SCAN single point with independent-particle optics (10 atoms, 256 k-points, 128-point k-mesh for the optics, 173 bands, k·p interpolation between the k-points): 2.1 min on 4 vCPUs (AMD EPYC)."]}}